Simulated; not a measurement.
{"formula": "Pd6Al5", "space_group": "Immm", "property": "relaxed structure and formation energy", "method": {"name": "r²SCAN", "program": "dft", "known_error": "On alloys and other crystals with few anions or none in our tests, it missed measured formation enthalpies by 0.05 eV per atom and volumes by 1.5% on average. Its competing phases and elements may have used any of our builds. Put on one zero, their energies agreed within 0.13 meV per atom in nine of ten, but about one magnetic run in fifty ended in another state."}, "notes": ["A learned potential took the relaxation's first steps, and DFT finished it. No distortion of lower symmetry was looked for, except any that an order of spins or orbitals brings, so the crystal may be unstable against one.", "The hull is built from a list of measured and predicted phases of these elements, in the same method. Most of those were relaxed by a learned potential and then loosely by DFT, which in a few left the potential's cell as it was.", "In our tests the cohesive energies of 22 transition metals missed by 0.4 eV per atom on average, and a compound carries its elements' errors in proportion.", "The states at the Fermi level are averaged over about 0.1 eV.", "A label such as Pd1 counts that element's sites, in the structure's order.", "The formation energy is relative to fcc Pd (ferromagnetic in r²SCAN, unlike the real metal; the moments lower that metal by about 10 meV per Pd atom) and fcc Al.", "Our list of phases has no other structure of this formula, so none was compared."], "structure": {"cell": {"a": 4.322, "b": 5.825, "c": 12.946}, "sites": [["Pd", "4g", 0, 0.2541, 0], ["Pd", "8l", 0, 0.2476, 0.3378], ["Al", "2b", 0, 0.5, 0.5], ["Al", "4i", 0, 0, 0.166], ["Al", "4j", 0.5, 0, 0.33]], "relaxed_in": "r²SCAN", "before_relaxation": {"source": "a calculated one from the Alexandria database", "space_group": "Immm", "cell": {"a": 4.359, "b": 5.874, "c": 13.067}, "sites": [["Pd", "4g", 0, 0.2531, 0], ["Pd", "8l", 0, 0.2489, 0.3362], ["Al", "2b", 0, 0.5, 0.5], ["Al", "4i", 0, 0, 0.1655], ["Al", "4j", 0.5, 0, 0.3327]]}}, "values": {"formation_energy_eV_per_atom": -0.824, "energy_above_hull_meV_per_atom": 75, "cohesive_energy_eV_per_atom": 4.69, "band_gap_eV": 0.0, "states_at_fermi_level_per_eV_per_atom": 0.33, "unenhanced_sommerfeld_coefficient_mJ_per_K2_per_mol_of_atoms": 0.77, "density_g_per_cm3": 7.88, "volume_Å3_per_atom": 14.82, "magnetic_order": "none", "dimensions_of_bonding": 3, "is_polar": false, "nearest_neighbours_Å": {"Pd–Al": 2.56}, "neighbours": {"Pd1": "6 Al (2 at 2.61, 2 at 2.62 and 2 at 2.63 Å) and 6 Pd (1 at 2.86, 1 at 2.96 and 4 at 3.01 Å)", "Pd2": "7 Al at 2.56 to 2.65 Å and 4 Pd (1 at 2.88, 1 at 2.94 and 2 at 3.01 Å)", "Al1": "8 Pd (4 at 2.56 and 4 at 2.62 Å) and 4 Al at 3.05 Å", "Al2": "8 Pd (6 at 2.61 and 2 at 2.65 Å) and 6 Al (2 at 2.91, 2 at 3.03 and 2 at 3.05 Å)", "Al3": "8 Pd (4 at 2.60, 2 at 2.62 and 2 at 2.63 Å) and 4 Al (2 at 2.91 and 2 at 3.03 Å) [distorted anticuboctahedron]"}, "lowest_mixture_of_other_formulas": [{"formula": "PdAl", "space_group": "P2_13", "share_of_atoms": 0.636, "formation_energy_eV_per_atom": -0.926, "structure_is_from": "the Materials Project"}, {"formula": "Pd5Al3", "space_group": "Pbam", "share_of_atoms": 0.364, "formation_energy_eV_per_atom": -0.853, "structure_is_from": "the Materials Project"}], "energy_above_that_mixture_meV_per_atom": 75}, "notes_on_the_results": {"notes": ["No lower state came from starting with parallel spins."]}, "run_times": {"relaxation_and_ground_state": ["The learned potential PET-MAD, first guess at the structure, which DFT may not use (11 atoms): 12 s on 4 vCPUs (AMD EPYC).", "r²SCAN single point, 5 runs (11 atoms): from 9 s (64 k-points, spin-polarised) to 32 s (192 k-points, light settings) on 4 vCPUs, summing to 92 s.", "r²SCAN relaxation, 2 runs (11 atoms): 16 s (240 k-points, 9 steps) and 25 s (540 k-points, 5 steps) on 4 vCPUs.", "r²SCAN single point with band energies (11 atoms, 320 k-points, bands at 233 k-points): 3 s on one H100 GPU.", "Together these used 9.7 vCPU-minutes and 3 s of an H100."]}}